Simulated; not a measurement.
{"formula": "SiC", "space_group": "R3m", "property": "Seebeck coefficient against doping and temperature", "of": {"carriers": "electrons"}, "method": {"name": "Boltzmann equation at a constant relaxation time, on HSE06's bands with spin–orbit coupling, as our own script fitted them to its levels and r²SCAN's", "program": "The DFT code and BoltzTraP2 26.3.1", "known_error": "In our only tests with gaps over 1 eV in r²SCAN, on three oxides and TiCoSb, whose gaps reach 2.2 eV, it fell short of all 14 measured coefficients, typically by a third. Our checks add no k-points between the lines that a note describes, so a value can occasionally be off by several times what they show, above all where many bands cross near an edge, as in a supercell."}, "notes": ["Each mass is that of one parabolic band with as many electrons and the same conductivity or Seebeck coefficient.", "While one sign of carrier conducts, the coefficient depends on how the relaxation time changes with energy, and not on its length. The second set of values has scattering in proportion to the density of states, which in doped crystals missed measurements by more, nearly always falling short, and sometimes had the wrong sign.", "Doping only moves the Fermi level in the static crystal's bands, which is crude at 10²¹ per cm³. Phonon drag and polarons are left out, and whether the crystal can be so doped or so heated isn't calculated.", "The remaining notes are on the crystal's structure and ground state.", "The gap in r²SCAN is typically 20 to 30% too narrow, by our tests."], "caution": "Some of these results are doubtful; see the notes after them.", "values": {"net_doping_per_cm3": [1e+18, 1e+19, 1e+20, 1e+21], "seebeck_coefficient_microvolt_per_K": {"300 K": [-485, -290, -112, -30], "600 K": [-562, -364, -172, -59], "900 K": [-606, -408, -214, -88]}, "seebeck_coefficient_with_scattering_by_density_of_states_microvolt_per_K": {"300 K": [-442, -250, -98, 11], "600 K": [-537, -341, -157, 6], "900 K": [-580, -382, -188, -12]}, "seebeck_coefficient_by_axis_microvolt_per_K": {"a": {"300 K": [-493, -297, -117, -30], "600 K": [-567, -369, -176, -59], "900 K": [-610, -412, -217, -89]}, "c": {"300 K": [-433, -236, -49, null], "600 K": [-494, -296, -102, null], "900 K": [-535, -337, -144, null]}}, "conductivity_over_relaxation_time_1e18_per_ohm_m_s": {"300 K": [0.065, 0.65, 6.0, 49], "600 K": [0.06, 0.6, 5.8, 49], "900 K": [0.057, 0.57, 5.6, 49]}, "conductivity_over_relaxation_time_by_axis_1e18_per_ohm_m_s": {"a": {"300 K": [0.086, 0.85, 8.4, 71], "600 K": [0.083, 0.83, 8.2, 72], "900 K": [0.081, 0.81, 8.0, 72]}, "c": {"300 K": [0.025, 0.23, 1.3, null], "600 K": [0.014, 0.14, 0.96, null], "900 K": [0.0096, 0.094, 0.74, null]}}, "fermi_level_above_the_conduction_band_bottom_eV": {"300 K": [-0.08, -0.02, 0.07, 0.44], "600 K": [-0.22, -0.1, 0.05, 0.42], "900 K": [-0.37, -0.19, 0.01, 0.4]}, "conductivity_mass_in_electron_masses": {"300 K": [0.43, 0.44, 0.47, 0.58], "600 K": [0.47, 0.47, 0.49, 0.58], "900 K": [0.49, 0.49, 0.51, 0.58]}, "seebeck_mass_in_electron_masses": {"300 K": [0.94, 0.94, 0.89, 1.0], "600 K": [0.85, 0.84, 0.8, 1.0], "900 K": [0.8, 0.8, 0.78, 1.0]}, "highest_power_factor_over_relaxation_time_1e10_W_per_m_K2_s": {"300 K": 8.2, "600 K": 17, "900 K": 38}, "doping_at_that_power_factor_per_cm3": {"300 K": 6e+19, "600 K": 1e+21, "900 K": 1e+21}, "seebeck_coefficient_at_that_power_factor_microvolt_per_K": {"300 K": -153, "600 K": -59, "900 K": -88}, "with_a_coefficient_of_at_least_100_microvolt_per_K": {"highest_power_factor_over_relaxation_time_1e10_W_per_m_K2_s": {"600 K": 17, "900 K": 28}, "doping_at_that_power_factor_per_cm3": {"600 K": 1e+20, "900 K": 5e+20}, "seebeck_coefficient_at_that_power_factor_microvolt_per_K": {"600 K": -165, "900 K": -101}}, "gap_of_these_bands_eV": 2.91}, "structure": {"cell": {"a": 3.078, "c": 68.004}, "sites": [["Si", "3a", 0, 0, 0], ["Si", "3a", 0, 0, 0.0741], ["Si", "3a", 0, 0, 0.1482], ["Si", "3a", 0, 0, 0.2223], ["Si", "3a", 0, 0, 0.2963], ["Si", "3a", 0, 0, 0.4445], ["Si", "3a", 0, 0, 0.5926], ["Si", "3a", 0, 0, 0.7037], ["Si", "3a", 0, 0, 0.8519], ["C", "3a", 0, 0, 0.0278], ["C", "3a", 0, 0, 0.1019], ["C", "3a", 0, 0, 0.1759], ["C", "3a", 0, 0, 0.25], ["C", "3a", 0, 0, 0.3241], ["C", "3a", 0, 0, 0.4723], ["C", "3a", 0, 0, 0.6205], ["C", "3a", 0, 0, 0.7316], ["C", "3a", 0, 0, 0.8797]], "relaxed_in": "r²SCAN", "starting_structure": "a measured one from the Crystallography Open Database"}, "ground_state": {"method": "r²SCAN", "program": "dft", "energy_above_hull_meV_per_atom": 0, "magnetic_order": "none"}, "notes_on_the_results": {"notes": ["The bands are r²SCAN's, corrected by a fit to HSE06's own levels at 38 k-points. Near the edges the fit misses a point that is left out of it by about 1 meV, on average.", "The bands have a gap of 2.91 eV, against a gap of 2.38 eV in r²SCAN with spin–orbit coupling.", "The sums count the calculated bands' states within 1.2 eV of the band edges, with BoltzTraP2's limit on the Fermi function's argument (fd._FD_XMAX) set to 60. For the second set, our script finds the mean squared velocity at each energy in bins of 0.005 meV, on up to eight randomly shifted k-meshes.", "BoltzTraP2 interpolated the bands from 573 k-points that symmetry leaves distinct, and misses further points near the edges by about 2 meV. The crystal's lattice planes lie up to 22.7 Å apart, so each k-point near a band edge was put on a line of 16 across the zone, at right angles to those planes. As a check, the sums were repeated with lines of half as many, and with a Fourier series that is smoother from one line to the next, each time with other random shifts. That changes the given tables of Seebeck coefficients and conductivities by 4% or less, with a coefficient's size taken as at least 86 μV/K and at most 500. Any that it changes by over 5%, or doesn't give, is null, as is an axis's coefficient wherever its conductivity is. So is any mass or power factor that rests on one, or itself changes by over 10%, or whose best doping isn't settled.", "The values without an axis are for grains of all orientations side by side. It can conduct under 5% as well along c as it does at best, so the coefficient there is of little use.", "The highest power factor is sought among the dopings of 10¹⁷ to 10²¹ per cm³ that give the coefficient the carriers' own sign, and leave the Fermi level within 0.5 eV of the gap. At 600 and 900 K it is still rising at one of those limits. At 600 and 900 K its coefficient is under 100 μV/K in size, so the carriers' own conduction of heat would leave a poor thermoelectric."]}, "run_times": {"this_property": ["r²SCAN+SOC single point with band energies, 4 runs (18 atoms, 64 k-points): from 10 s (bands at 8 k-points) to 63 s (bands at 62 k-points) on 16 vCPUs, summing to 2.0 min.", "Gaussian-process model of a hybrid's correction to the bands, 3 runs: 1 s each on 4 vCPUs (AMD EPYC), summing to 3 s.", "HSE06+SOC single point with band energies, 2 runs (18 atoms, 49 k-points, light settings): 7.4 min (bands at 12 k-points) and 11 min (bands at 18 k-points) on 16 vCPUs (Intel Xeon).", "r²SCAN+SOC single point with band energies, 3 runs (18 atoms, 64 k-points): from 45 s to 2.0 min (both of those: bands at 160 k-points) on 16 vCPUs (Intel Xeon), summing to 4.3 min.", "BoltzTraP2, band interpolation and Boltzmann transport, 3 runs (18 atoms, 44 bands): from 64 s (297 irreducible k-points) to 3.8 min (573 irreducible k-points) on 4 vCPUs (AMD EPYC), summing to 7.5 min.", "Together these used 7.1 vCPU-hours."]}}